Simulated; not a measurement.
{"formula": "Ga2SbP", "space_group": "I-42d", "property": "point defect", "of": {"defect": "interstitial H"}, "method": {"name": "DD-RSH-CAM supercell at one k-point, with the atoms held where r²SCAN left them after a search in PBEsol, and corrected for its size", "program": "Our DFT code for the hybrid's energies, with VASP 6.6.1 for the search and the defect's orbitals, our DFT code for the band gap and the permittivities, and pydefect 0.10.1 for the correction", "known_error": "Hydrogen's levels were 0.13 eV from measured ones on average in eight semiconductors. Those checks against measurement, and any on this hybrid's levels in the notes, took its energies from VASP, and weren't repeated with our DFT code's, which are used here."}, "notes": ["Charges from +1 to −1 were calculated, in a supercell of 48 atoms whose images lie 10.8 Å apart. There, at one mean-value k-point, away from Γ, VASP relaxed twelve defect structures with PBEsol, and then, with r²SCAN, the best at each charge that the defect held. A relaxation stops, often at its first step in the second functional, once it is predicted to gain under 4 meV more in the first or 8 meV in the second, and that gain is counted. One that runs out of steps may have up to 50 meV left. The size correction (after Kumagai and Oba) uses a static permittivity of 14.0.", "Only its likeliest places were calculated, so a lower one may have been missed. Only the nearest neighbours are listed, so longer bonds may be left out.", "The remaining notes are on the crystal's structure and ground state.", "The gap in r²SCAN is typically 20 to 30% too narrow, by our tests.", "With spin–orbit coupling a gap in r²SCAN is usually too narrow, so it needn't be nearer the real one than the gap without."], "values": {"host_band_gap_eV": 1.63, "stable_charges": [1, -1], "transition_levels": [{"charges": "+1/-1", "above_valence_band_eV": 0.76, "below_conduction_band_eV": 0.87}]}, "structure": {"cell": {"a": 5.795, "c": 11.494}, "sites": [["Ga", "8d", 0.2872, 0.25, 0.125], ["Sb", "4a", 0, 0, 0], ["P", "4b", 0, 0, 0.5]], "relaxed_in": "r²SCAN", "starting_structure": "a calculated one from the Alexandria database"}, "ground_state": {"method": "r²SCAN", "program": "our DFT code", "energy_above_hull_meV_per_atom": 37, "magnetic_order": "none"}, "notes_on_the_results": {"notes": ["VASP then ran DD-RSH-CAM on three of the defect's structures and on the perfect cell, with the atoms held. Those are the states that were stable in r²SCAN or might become so, and the hybrid hasn't tested any other charge. The valence-band top is the perfect cell's highest level, moved by r²SCAN's step from its k-point to the true top, and the gap of 1.6 eV is DD-RSH-CAM's by our DFT code. These values leave out spin–orbit coupling, which narrows the ground state's gap by 0.10 eV. DD-RSH-CAM's share of exact exchange falls from 100% at short range to 8% at long range, which is the inverse of the crystal's electronic permittivity, and is half way between at 0.4 Å. Our DFT code then ran each of VASP's DD-RSH-CAM supercells again, with its own PAW files, starting from VASP's spins, and sought no other spin. The hybrid's energies and forces, the potentials for its size corrections and the perfect cell's levels are all our DFT code's. VASP's runs give only the shapes and heights of the defect's orbitals, which decide whether a state counts, and the atoms' shares of the spin.", "As the Fermi level rises through the gap, the defect's charge goes from +1 to −1. (+1/−1) lies 0.76 eV above the valence-band top and 0.87 eV below the conduction-band bottom. It takes more than one electron at once (negative U), and there the charge 0 lies 0.51 eV higher.", "Counting from the valence-band top, the study from r²SCAN's energies, in HSE06's gap of 1.6 eV, has (+1/−1) at 0.73 eV. That puts (+1/−1) 0.87 eV below HSE06's conduction-band bottom.", "At a charge of +1, it has 1 P at 1.41 Å. At a charge of −1, it has 2 Ga at 1.79 to 1.82 Å."]}, "run_times": {"this_property": ["Our DFT code, r²SCAN DFPT permittivity and Born charges with their ground state (8 atoms, 147 k-points, 9×9×9 k-mesh for the density and further k-points of its own for the field's response): 57 s on 16 vCPUs (AMD EPYC).", "Our DFT code, RPA@r²SCAN dielectric matrix at one q-point with its ground state (8 atoms, 4 k-points, 805 empty bands, 150 eV screening cutoff): 17 s on 16 vCPUs (Intel Xeon).", "Our DFT code, DD-RSH-CAM single point (8 atoms, 75 k-points): 33 s on 16 vCPUs (Intel Xeon).", "Our DFT code, DD-RSH-CAM's screened stand-in single point with band energies (8 atoms, 75 k-points, bands at 3 k-points): 66 s on 16 vCPUs (Intel Xeon).", "Our DFT code, r²SCAN single point (8 atoms, 75 k-points): 10 s on 4 vCPUs (Intel Xeon Platinum 8259CL).", "Our DFT code, HSE06 single point with band energies (8 atoms, 75 k-points, bands at 3 k-points): 62 s on 16 vCPUs (Intel Xeon).", "Our DFT code, r²SCAN single point with band energies (8 atoms, 5×5×5 k-mesh, bands at 4 k-points): 13 s on 4 vCPUs (Intel Xeon Platinum 8259CL).", "Our DFT code, r²SCAN DFPT Γ-point phonons, permittivity and Born charges with their ground state (8 atoms, 147 k-points, 9×9×9 k-mesh for the density and further k-points of its own for the field's response): 66 s on 16 vCPUs (AMD EPYC).", "pydefect, finite-size charge corrections, 16 runs: 2 to 3 s each on 4 vCPUs, summing to 38 s.", "Our DFT code, DD-RSH-CAM single point of a supercell, 4 runs (1 k-point): from 1.9 min (49 atoms) to 12 min (49 atoms, spin-polarised) on 4 vCPUs (Intel Xeon), summing to 22 min.", "Its runs, timed or not, include those on the perfect crystal, and the semilocal search for the defect's structures."]}}